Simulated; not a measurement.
{"formula": "KCdF3", "space_group": "Pnma", "property": "orbital make-up of the electronic states", "method": {"name": "r²SCAN, with Löwdin's projections of the states", "program": "our DFT code", "known_error": "In our tests on 61 crystals, our DFT code and VASP agreed within 0.05 eV on a centre and 1 point on a share nine times in ten, but another choice of orbitals often changes a share by 10 to 60% of itself, and typically moves a centre by 0.1 eV, or by 0.3 for an early metal's d and 0.7 for a metal's p."}, "notes": ["Our DFT code projects the states on free atoms' orbitals, made orthogonal by Löwdin's method, and our own script averages over energy, so counts and shares are approximate.", "A shell's centre is the mean energy of the middle 80% of its filled states, over all its element's atoms, and its marks are the means around their 10% and 90% points. Its count includes its share of the bonds, so a formally empty shell has one too.", "What a shell has below the lowest energy that is counted, as in the 2s bands of N, O and F, is left out, so its count can be short.", "In our tests against measurement (in arXiv:1505.05245 and arXiv:2007.11150), r²SCAN put the d states of Zn and Cd 1.6 to 3.2 eV too high.", "Energies are from the valence-band top, and states are counted down to −12 eV, or −17 for K 3p and Cd 4d. A shell may have gaps between its marks, so its centre is a mean and needn't be a level. Weight in a distant band can pull a mark far out, and the centre too.", "The shares of the highest filled and the lowest empty state are means over any states that are degenerate with them. Those within 0.3 eV can differ, since a flatter band nearby can outweigh that state.", "The remaining notes are on the crystal's structure and ground state.", "The gap of a halide in r²SCAN is typically 25 to 35% too narrow, by our tests."], "caution": "Some of these results are doubtful; see the notes after them.", "structure": {"cell": {"a": 6.178, "b": 8.632, "c": 6.064}, "sites": [["K", "4c", 0.0436, 0.25, 0.4894], ["Cd", "4a", 0, 0, 0], ["F", "4c", 0.4753, 0.25, 0.5798], ["F", "8d", 0.2088, 0.5422, 0.707]], "relaxed_in": "r²SCAN", "starting_structure": "a measured one from the Crystallography Open Database"}, "values": {"filled_shells": {"K 3p": {"electrons_per_atom": 6.0, "centre_eV": -10.43, "lower_mark_eV": -10.5, "upper_mark_eV": -10.4}, "Cd 4d": {"electrons_per_atom": 9.9, "centre_eV": -5.1, "lower_mark_eV": -5.9, "upper_mark_eV": -2.6}, "F 2p": {"electrons_per_atom": 5.8, "centre_eV": -1.87, "lower_mark_eV": -4.1, "upper_mark_eV": -1.0}}, "shares_within_0.3_eV_of_the_valence_band_top_percent": {"F 2p": 74, "Cd 4d": 25, "the rest": 1}, "shares_within_0.3_eV_of_the_conduction_band_bottom_percent": {"F 2p": 4, "the rest": 96}, "shares_of_the_highest_filled_state_percent": {"F 2p": 74, "Cd 4d": 25, "the rest": 1}, "shares_of_the_lowest_empty_state_percent": {"F 2p": 2, "the rest": 98}}, "ground_state": {"method": "r²SCAN", "program": "our DFT code", "energy_above_hull_meV_per_atom": 0, "magnetic_order": "none"}, "notes_on_the_results": {"notes": ["The highest energy at which K 3p holds most of the states is −10.37 eV, and the next band begins 4.15 eV above that.", "The rest of the states lies in shells that aren't named, such as most elements' outer s, or in no orbital, as between the atoms. At the conduction-band bottom it is so large that the named shells are a poor description. Most metals' empty p shells aren't projected on, so their neighbours' counts and shares take in part of that weight."]}, "run_times": {"this_property": ["Our DFT code, r²SCAN single point with density of states (20 atoms, 48 k-points, 567-point k-mesh for the density of states): 22 s on 16 vCPUs (AMD EPYC)."]}}